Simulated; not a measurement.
{"formula": "KVBr3", "space_group": "P6_3/mmc", "property": "Bader charges", "method": {"name": "r²SCAN+U+rVV10 (U = 1 eV on V), with Bader's analysis of the density", "program": "our DFT code", "known_error": "In our tests on over 100 crystals, our DFT code's and VASP's mean charges of an element differed by 0.01 e in the median, and by about 0.3 e at most, in perchlorates, where our DFT code's match a calculation with all the electrons."}, "notes": ["A Bader charge is not an oxidation state: in a salt it's usually smaller, and in an alloy it also counts how the atoms share the space.", "Our own script averages the atoms' charges, and gives any maximum of the density on a bond between two like atoms of a non-metal or metalloid to those atoms.", "The remaining notes are on the crystal's structure and ground state.", "In our tests on five chlorides and bromides, the gap in r²SCAN with a U was up to 1.5 eV too narrow.", "r²SCAN+U+rVV10 can choose the wrong magnetic order, or give one to a crystal that really has none."], "caution": "The crystal's structure or ground state is in some doubt; see the notes after the results.", "structure": {"cell": {"a": 7.314, "c": 6.231}, "sites": [["K", "2c", "1/3", "2/3", 0.25], ["V", "2a", 0, 0, 0], ["Br", "6h", 0.8328, 0.6656, 0.25]], "relaxed_in": "r²SCAN+U+rVV10 (U = 1 eV on V)", "starting_structure": "a guess, made by putting other elements into another crystal's structure, and relaxing or resizing it with learned potentials"}, "values": {"mean_charges_e": {"K": 0.89, "V": 1.32, "Br": -0.74}, "mean_basin_volumes_Å3": {"K": 23.9, "V": 11.7, "Br": 36.2}}, "ground_state": {"method": "r²SCAN+U+rVV10", "program": "our DFT code", "energy_above_hull_meV_per_atom": 19, "magnetic_order": "antiferromagnetic"}, "notes_on_the_results": {"notes": ["The remaining notes are on the crystal's structure and ground state.", "The crystal lies 19 meV per atom above another structure of this formula, one built by analogy with a form of KMnBr₃, in space group Pnma."]}, "run_times": {"this_property": ["Our DFT code, r²SCAN+U+rVV10 single point with Bader charges (20 atoms, 90 k-points, spin-polarised): 46 s on 16 vCPUs (Intel Xeon)."]}}